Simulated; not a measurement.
{"fragment": "SiCH3", "formula": "SiCH3", "face": "tetragonal MoSi₂(110)", "about": "Part of a network of reactions for the thermal atomic layer deposition of MoSi2 on itself. The slab was cut from the crystal at rev-vdW-DF2's lattice (a = 3.215, c = 7.867 Å), and is 6.8 Å thick, with its lowest 50% of atoms held and Mo and Si outermost. In rev-vdW-DF2 its surface energy is 8% above that of the lowest face that was tried, (112), at chemical potentials midway between those of the film's equilibria with its two neighbouring solids. In rev-vdW-DF2's tests of this slab with Cl, CO and an adatom, a finer k-mesh than the energies' moved an energy of adsorption by up to 0.005 eV (0.2%), a wider cell (where the site was the same) by 0.007 eV (0.3%), and more held layers by 0.04 eV (2.1%), where the percentages are of those energies' mean size. The film is taken to be this form of the crystal, though it may grow in another, or be amorphous.", "method": "Plane-wave PAW DFT. rev-vdW-DF2 made the structures and vibrations, from starts that learned potentials proposed, and r²SCAN+rVV10, optB88-vdW and RPBE are single points on those structures. optB88-vdW is close kin to rev-vdW-DF2, so their agreement shows little, and RPBE has no dispersion, so it binds large fragments too weakly. A star marks what is adsorbed. Each fragment is alone in its cell on a clean face, where a film that grows is crowded and rough. Energies are electronic, with no zero-point energy unless they say so. The slab is Mo28Si56, with its lowest 42 atoms held, in a cell of 1.25 nm² by 25 Å, with a dipole correction. Its k-mesh is 2×2 shifted for structures and 3×3 for energies, which are extrapolated from a Gaussian smearing of 0.2 eV. Each energy had a search for lower electronic states. rev-vdW-DF2's also tested for a magnet, and the other methods have spin only where it found one. Free molecules and solids were relaxed in rev-vdW-DF2 too, in cells and meshes of their own, and each method has one cutoff for them and the slab. Atoms count as bonded within 1.22 times the sum of their covalent radii plus 0.1 Å, and hollows of different stacking aren't told apart. Wavenumbers are with the slab held still, so by the reduced mass the stretch of a bond to one of its atoms is too low, by up to about half where that atom is much the lighter.", "search": "The learned potential PET-MAD relaxed 40 starts, which were made by docking it at random sites. It then tried 16 changes to the lowest. Another learned potential relaxed 96 more starts. DFT relaxed 2 of the proposed structures.", "known_errors": ["Against 9 binding energies of H, O and small molecules on Ru, Rh and Ir, derived from measurements, the mean absolute error was 0.33 eV (29% of the mean size) in rev-vdW-DF2, 0.49 (43%) in r²SCAN+rVV10, 0.33 (29%) in optB88-vdW and 0.29 (25%) in RPBE. In rev-vdW-DF2, all of them were too strong. RPBE's error is mostly that of NH₃ and two alkanes, which it binds too weakly or not at all. In rev-vdW-DF2, 7 differences between them of over 0.2 eV (0.61 on average) were 25% off, and 100% had the right sign. So rev-vdW-DF2 missed our pass mark (0.2 eV and 25%, with differences under 50% off and 85% right in sign). Trends between faces are barely tested. No measured case had a halogen, a precursor or a large ligand, or was on Mo or a compound.", "A random 75 early fragments were searched again, about three times as hard and from another seed. In rev-vdW-DF2 that found a state over 0.1 eV lower (3% of a mean formation energy) in 6 of them, by at most 0.8 eV. The larger ones among them had had about 50 to 65 starts on PET-MAD, where later ones have 112."], "formation_energy_eV": {"reaction": "CH4(g) + SiH4(g) → SiCH3* + 2.5 H2(g)", "rev-vdW-DF2": -0.56, "r²SCAN+rVV10": -0.57, "optB88-vdW": -0.45, "RPBE": -0.08, "range": "0.49 eV, 118% of their mean size (0.12 eV without RPBE)", "signs": "agree"}, "in_rev-vdW-DF2": {"bonded": "Si to 2 Mo and 2 Si", "bonds_to_the_slab_Å": {"Si5–Si(s)": [2.26, 2.26], "Si5–Mo(s)": [2.85, 2.88]}, "own_bonds_Å": {"C1–H2": 1.1, "C1–H3": 1.1, "C1–H4": 1.1, "C1–Si5": 1.89}, "bader_charge_e": -0.16, "bader_charges_e": {"C1": -0.7, "H2": 0.03, "H3": 0.03, "H4": 0.03, "Si5": 0.45}, "work_function_eV": {"clean": 4.45, "with_it": 4.2}, "d_band_centre_of_the_bonded_atoms_when_clean_eV": -0.11, "largest_move_of_a_slab_atom_Å": 0.22, "wavenumbers_cm-1": "43 78 82 98 286 317 702 742 747 1214 1395 1400 2946 3027 3034", "poses_and_their_eV_above_it_on_the_structures_mesh": [["Si to 2 Mo and 2 Si", 0.0], ["Si to 2 Mo and 2 Si", 0.22]], "structure_Å": "C1 0.00 0.00 3.59; H2 1.02 0.19 3.95; H3 -0.35 -0.96 3.98; H4 -0.66 0.80 3.96; Si5 0.00 -0.01 1.70; Si(s) 1.45 -0.32 0.00; Si(s) -1.46 0.25 0.00; Mo(s) -0.43 -2.26 -0.04; Mo(s) 0.43 2.20 -0.04"}, "run_times": ["a search for a fragment's poses with the learned potential PET-MAD (89 atoms): 155 s on 16 vCPUs (AMD EPYC).", "relaxations with a learned potential, and not DFT (89 atoms): 13 s on one shared H100.", "rev-vdW-DF2 relaxation of a slab, 3 runs (84 to 89 atoms): 23 to 385 s each on 16 vCPUs (AMD EPYC, Intel Xeon).", "rev-vdW-DF2 single point on a slab, with a search for lower electronic states, 3 runs (84 to 89 atoms): 23 to 477 s each on 16 vCPUs (AMD EPYC, Intel Xeon).", "r²SCAN+rVV10 single point on a slab, with a search for lower electronic states, 2 runs (84 to 89 atoms): 89 to 100 s each on 16 vCPUs (AMD EPYC).", "optB88-vdW single point on a slab, with a search for lower electronic states, 2 runs (84 to 89 atoms): 34 to 198 s each on 16 vCPUs (AMD EPYC, Intel Xeon).", "RPBE single point on a slab, with a search for lower electronic states, 2 runs (84 to 89 atoms): 37 to 82 s each on 16 vCPUs (AMD EPYC, Intel Xeon).", "rev-vdW-DF2 force constants of an adsorbate by finite differences in the DFT code (89 atoms): 348 s on 16 vCPUs (AMD EPYC)."]}